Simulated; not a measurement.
{"material": "amorphous Dy₀.₇Ga₀.₃O₀.₉₁N₀.₃₉ on GaN", "family": "amorphous insulators on GaN and silicon carbide", "design": {"channel": "GaN", "host": "Dy", "guest": "Ga", "share": 0.3, "nitrogen": 0.3}, "what": "one periodic stack of amorphous Dy₀.₇Ga₀.₃O₀.₉₁N₀.₃₉ and GaN(0001), with two interfaces", "formula": "Dy35Ga135H18N142O51", "method": "Quenched from the melt with the learned potential PET-MAD, and partly relaxed in r²SCAN (our DFT code) with the channel's inner planes held. The barriers use this stack's line-up, HSE06 edges for the channel, and dielectric-dependent PBE0 edges for the vibrating glass. The channel is two mirrored halves, whose backs are capped with hydrogen and face each other across a gap.", "check_against_measurements": {"summary": "Barriers for holes were compared with 18 photoemission values from three groups, mostly of simple oxides on GaN. A change of insulator within one group's values was 0.63 eV off, against 1.03 eV for predicting no change, but among the metal oxides alone it was hardly better than predicting no change. Barriers for electrons failed the same check (1.6 eV off, no better than no change), and oxynitrides, the interface's own dipole and the other properties are unchecked.", "properties": {"barrier for holes": {"bar": "missed, with an error in a change of 0.63 eV, where 0.5 was allowed and predicting no change gives 1.03", "least_change_taken_as_resolved": "0.65 eV"}}, "failed": {"barrier for electrons": "an error in a change of 1.63 eV, against a bar of 0.50 and 1.60 for predicting no change"}}, "known_limit": "Against 12 measured cases on GaN and SiC, ten of this method's conduction edges were within about 0.8 eV, as often high as low. MgO's was about 3 eV too low, and that of an oxide of Al and Ti 1.5 eV too high. So a change in the barrier for electrons between insulators was no better than predicting none. Where our DFT code holds a lanthanide's 4f shell in the core, it uses pslibrary's PAW files with an added f projector. That projector was set by agreement with VASP, so a repeat in VASP isn't wholly independent.", "caveats": ["The learned potential treated Dy as Y. DFT has Dy with its 4f shell in the core, so the edges leave out any 4f levels.", "By our own rule, a cell is partly crystallised if its cations' strongest Bragg peak is over half a perfect crystal's. Glassy ones have 0.15 to 0.4 of it, and some lie between.", "The hybrid's gaps of these glasses can miss those of real films by about 2 eV either way. Silica's is 9.9 eV against a measured 8.9 (Afanas'ev and Stesmans, 2000), and MgO's barriers on GaN are 2.3 eV for holes and 0.1 for electrons, against a measured 1.2 and 2.8 (Supardan and colleagues, 2019)."], "quench_ps": 13.8, "partly_crystallised": false, "strongest_bragg_peak_of_the_cations": 0.281, "barriers_ev": {"electrons": 0.44, "holes": 0.271}, "r2scan_gap_at_one_k_point_ev": 1.804, "largest_force_left_ev_angstrom": 0.132, "structure_from_learned_potential": {"lattice_angstrom": [[9.567, 5.524, 0.0], [-9.567, 5.524, 0.0], [0.0, 0.0, 47.592]], "sites_fractional": [["Ga", 0.999, 0.5011, 0.5943], ["Ga", 0.1689, 0.8381, 0.5873], ["Ga", 0.0026, 0.0063, 0.5909], ["Ga", 0.1646, 0.3387, 0.5883], ["Ga", 0.3339, 0.6709, 0.5898], ["Ga", 0.3362, 0.1728, 0.5881], ["Ga", 0.4917, 0.5007, 0.585], ["Ga", 0.6695, 0.8327, 0.5893], ["Ga", 0.4979, 0.997, 0.5901], ["Ga", 0.6692, 0.3388, 0.5893], ["Ga", 0.8392, 0.6743, 0.5892], ["Ga", 0.8291, 0.1683, 0.5943], ["N", 0.1649, 0.6676, 0.577], ["N", 0.3351, 0.0042, 0.5755], ["N", 0.1681, 0.1714, 0.5763], ["N", 0.3272, 0.5043, 0.5742], ["N", 0.5028, 0.8338, 0.5761], ["N", 0.5004, 0.3362, 0.5747], ["N", 0.6679, 0.6669, 0.5756], ["N", 0.8349, 0.0047, 0.5775], ["N", 0.6657, 0.1673, 0.5769], ["N", 0.8369, 0.5056, 0.5765], ["N", 0.0028, 0.841, 0.5756], ["N", 0.9934, 0.3339, 0.5776], ["Ga", 0.1655, 0.6652, 0.5356], ["Ga", 0.3341, 0.0006, 0.5346], ["Ga", 0.1665, 0.167, 0.5351], ["Ga", 0.3317, 0.5006, 0.5339], ["Ga", 0.5003, 0.8333, 0.5351], ["Ga", 0.5006, 0.333, 0.5342], ["Ga", 0.6678, 0.6674, 0.5346], ["Ga", 0.8339, 0.0018, 0.536], ["Ga", 0.6673, 0.1665, 0.5359], ["Ga", 0.8346, 0.5007, 0.5356], ["Ga", 0.0001, 0.8345, 0.5347], ["Ga", 0.9975, 0.3334, 0.5362], ["N", 0.0, 0.5, 0.5215], ["N", 0.1667, 0.8333, 0.5215], ["N", 0.0, 0.0, 0.5215], ["N", 0.1667, 0.3333, 0.5215], ["N", 0.3333, 0.6667, 0.5215], ["N", 0.3333, 0.1667, 0.5215], ["N", 0.5, 0.5, 0.5215], ["N", 0.6667, 0.8333, 0.5215], ["N", 0.5, 0.0, 0.5215], ["N", 0.6667, 0.3333, 0.5215], ["N", 0.8333, 0.6667, 0.5215], ["N", 0.8333, 0.1667, 0.5215], ["Ga", 0.0, 0.5, 0.4804], ["Ga", 0.1667, 0.8333, 0.4804], ["Ga", 0.0, 0.0, 0.4804], ["Ga", 0.1667, 0.3333, 0.4804], ["Ga", 0.3333, 0.6667, 0.4804], ["Ga", 0.3333, 0.1667, 0.4804], ["Ga", 0.5, 0.5, 0.4804], ["Ga", 0.6667, 0.8333, 0.4804], ["Ga", 0.5, 0.0, 0.4804], ["Ga", 0.6667, 0.3333, 0.4804], ["Ga", 0.8333, 0.6667, 0.4804], ["Ga", 0.8333, 0.1667, 0.4804], ["N", 0.1667, 0.6667, 0.4669], ["N", 0.3333, 1.0, 0.4669], ["N", 0.1667, 0.1667, 0.4669], ["N", 0.3333, 0.5, 0.4669], ["N", 0.5, 0.8333, 0.4669], ["N", 0.5, 0.3333, 0.4669], ["N", 0.6667, 0.6667, 0.4669], ["N", 0.8333, 1.0, 0.4669], ["N", 0.6667, 0.1667, 0.4669], ["N", 0.8333, 0.5, 0.4669], ["N", 0.0, 0.8333, 0.4669], ["N", 1.0, 0.3333, 0.4669], ["Ga", 0.1667, 0.6667, 0.4258], ["Ga", 0.3333, 1.0, 0.4258], ["Ga", 0.1667, 0.1667, 0.4258], ["Ga", 0.3333, 0.5, 0.4258], ["Ga", 0.5, 0.8333, 0.4258], ["Ga", 0.5, 0.3333, 0.4258], ["Ga", 0.6667, 0.6667, 0.4258], ["Ga", 0.8333, 1.0, 0.4258], ["Ga", 0.6667, 0.1667, 0.4258], ["Ga", 0.8333, 0.5, 0.4258], ["Ga", 0.0, 0.8333, 0.4258], ["Ga", 1.0, 0.3333, 0.4258], ["N", 0.0, 0.5, 0.4124], ["N", 0.1667, 0.8333, 0.4124], ["N", 0.0, 0.0, 0.4124], ["N", 0.1667, 0.3333, 0.4124], ["N", 0.3333, 0.6667, 0.4124], ["N", 0.3333, 0.1667, 0.4124], ["N", 0.5, 0.5, 0.4124], ["N", 0.6667, 0.8333, 0.4124], ["N", 0.5, 0.0, 0.4124], ["N", 0.6667, 0.3333, 0.4124], ["N", 0.8333, 0.6667, 0.4124], ["N", 0.8333, 0.1667, 0.4124], ["Ga", 0.0, 0.5, 0.3713], ["Ga", 0.1667, 0.8333, 0.3713], ["Ga", 0.0, 0.0, 0.3713], ["Ga", 0.1667, 0.3333, 0.3713], ["Ga", 0.3333, 0.6667, 0.3713], ["Ga", 0.3333, 0.1667, 0.3713], ["Ga", 0.5, 0.5, 0.3713], ["Ga", 0.6667, 0.8333, 0.3713], ["Ga", 0.5, 0.0, 0.3713], ["Ga", 0.6667, 0.3333, 0.3713], ["Ga", 0.8333, 0.6667, 0.3713], ["Ga", 0.8333, 0.1667, 0.3713], ["N", 0.1667, 0.6667, 0.3578], ["N", 0.3333, 1.0, 0.3578], ["N", 0.1667, 0.1667, 0.3578], ["N", 0.3333, 0.5, 0.3578], ["N", 0.5, 0.8333, 0.3578], ["N", 0.5, 0.3333, 0.3578], ["N", 0.6667, 0.6667, 0.3578], ["N", 0.8333, 1.0, 0.3578], ["N", 0.6667, 0.1667, 0.3578], ["N", 0.8333, 0.5, 0.3578], ["N", 0.0, 0.8333, 0.3578], ["N", 1.0, 0.3333, 0.3578], ["H", 0.3333, 1.0, 0.3364], ["H", 0.1667, 0.1667, 0.3364], ["H", 0.3333, 0.5, 0.3364], ["H", 0.5, 0.8333, 0.3364], ["H", 0.6667, 0.6667, 0.3364], ["H", 0.6667, 0.1667, 0.3364], ["H", 0.8333, 0.5, 0.3364], ["H", 0.0, 0.8333, 0.3364], ["H", 1.0, 0.3333, 0.3364], ["Ga", 0.9977, 0.4988, 0.9964], ["Ga", 0.1658, 0.8324, 0.0068], ["Ga", 0.9972, 0.9957, 0.999], ["Ga", 0.1616, 0.3272, 0.9992], ["Ga", 0.3347, 0.665, 0.9985], ["Ga", 0.3318, 0.1675, 0.9996], ["Ga", 0.5112, 0.4975, 0.0015], ["Ga", 0.6713, 0.8299, 0.9976], ["Ga", 0.5013, 0.9916, 0.9984], ["Ga", 0.6677, 0.3284, 0.0021], ["Ga", 0.8355, 0.6622, 0.0031], ["Ga", 0.8302, 0.16, 0.002], ["N", 0.166, 0.6632, 0.0121], ["N", 0.3359, 0.9991, 0.0124], ["N", 0.1653, 0.1646, 0.0136], ["N", 0.3359, 0.4959, 0.0112], ["N", 0.5015, 0.828, 0.0125], ["N", 0.4999, 0.3279, 0.0146], ["N", 0.67, 0.6666, 0.0145], ["N", 0.8319, 0.9947, 0.0143], ["N", 0.661, 0.1587, 0.0141], ["N", 0.8358, 0.494, 0.0144], ["N", 0.0004, 0.8308, 0.0153], ["N", 0.9996, 0.3345, 0.0126], ["Ga", 0.1662, 0.6639, 0.0546], ["Ga", 0.3359, 0.0019, 0.0548], ["Ga", 0.1661, 0.1664, 0.0543], ["Ga", 0.3335, 0.499, 0.0537], ["Ga", 0.5012, 0.833, 0.0537], ["Ga", 0.4999, 0.3326, 0.0551], ["Ga", 0.6668, 0.6677, 0.055], ["Ga", 0.8329, 0.9986, 0.0545], ["Ga", 0.6658, 0.1653, 0.0548], ["Ga", 0.8343, 0.4987, 0.0549], ["Ga", 0.9989, 0.8338, 0.0559], ["Ga", 0.0001, 0.3339, 0.0539], ["N", 0.0, 0.5, 0.068], ["N", 0.1667, 0.8333, 0.068], ["N", 0.0, 0.0, 0.068], ["N", 0.1667, 0.3333, 0.068], ["N", 0.3333, 0.6667, 0.068], ["N", 0.3333, 0.1667, 0.068], ["N", 0.5, 0.5, 0.068], ["N", 0.6667, 0.8333, 0.068], ["N", 0.5, 0.0, 0.068], ["N", 0.6667, 0.3333, 0.068], ["N", 0.8333, 0.6667, 0.068], ["N", 0.8333, 0.1667, 0.068], ["Ga", 0.0, 0.5, 0.1091], ["Ga", 0.1667, 0.8333, 0.1091], ["Ga", 0.0, 0.0, 0.1091], ["Ga", 0.1667, 0.3333, 0.1091], ["Ga", 0.3333, 0.6667, 0.1091], ["Ga", 0.3333, 0.1667, 0.1091], ["Ga", 0.5, 0.5, 0.1091], ["Ga", 0.6667, 0.8333, 0.1091], ["Ga", 0.5, 0.0, 0.1091], ["Ga", 0.6667, 0.3333, 0.1091], ["Ga", 0.8333, 0.6667, 0.1091], ["Ga", 0.8333, 0.1667, 0.1091], ["N", 0.1667, 0.6667, 0.1226], ["N", 0.3333, 1.0, 0.1226], ["N", 0.1667, 0.1667, 0.1226], ["N", 0.3333, 0.5, 0.1226], ["N", 0.5, 0.8333, 0.1226], ["N", 0.5, 0.3333, 0.1226], ["N", 0.6667, 0.6667, 0.1226], ["N", 0.8333, 1.0, 0.1226], ["N", 0.6667, 0.1667, 0.1226], ["N", 0.8333, 0.5, 0.1226], ["N", 0.0, 0.8333, 0.1226], ["N", 1.0, 0.3333, 0.1226], ["Ga", 0.1667, 0.6667, 0.1637], ["Ga", 0.3333, 1.0, 0.1637], ["Ga", 0.1667, 0.1667, 0.1637], ["Ga", 0.3333, 0.5, 0.1637], ["Ga", 0.5, 0.8333, 0.1637], ["Ga", 0.5, 0.3333, 0.1637], ["Ga", 0.6667, 0.6667, 0.1637], ["Ga", 0.8333, 1.0, 0.1637], ["Ga", 0.6667, 0.1667, 0.1637], ["Ga", 0.8333, 0.5, 0.1637], ["Ga", 0.0, 0.8333, 0.1637], ["Ga", 1.0, 0.3333, 0.1637], ["N", 0.0, 0.5, 0.1772], ["N", 0.1667, 0.8333, 0.1772], ["N", 0.0, 0.0, 0.1772], ["N", 0.1667, 0.3333, 0.1772], ["N", 0.3333, 0.6667, 0.1772], ["N", 0.3333, 0.1667, 0.1772], ["N", 0.5, 0.5, 0.1772], ["N", 0.6667, 0.8333, 0.1772], ["N", 0.5, 0.0, 0.1772], ["N", 0.6667, 0.3333, 0.1772], ["N", 0.8333, 0.6667, 0.1772], ["N", 0.8333, 0.1667, 0.1772], ["Ga", 0.0, 0.5, 0.2183], ["Ga", 0.1667, 0.8333, 0.2183], ["Ga", 0.0, 0.0, 0.2183], ["Ga", 0.1667, 0.3333, 0.2183], ["Ga", 0.3333, 0.6667, 0.2183], ["Ga", 0.3333, 0.1667, 0.2183], ["Ga", 0.5, 0.5, 0.2183], ["Ga", 0.6667, 0.8333, 0.2183], ["Ga", 0.5, 0.0, 0.2183], ["Ga", 0.6667, 0.3333, 0.2183], ["Ga", 0.8333, 0.6667, 0.2183], ["Ga", 0.8333, 0.1667, 0.2183], ["N", 0.1667, 0.6667, 0.2317], ["N", 0.3333, 1.0, 0.2317], ["N", 0.1667, 0.1667, 0.2317], ["N", 0.3333, 0.5, 0.2317], ["N", 0.5, 0.8333, 0.2317], ["N", 0.5, 0.3333, 0.2317], ["N", 0.6667, 0.6667, 0.2317], ["N", 0.8333, 1.0, 0.2317], ["N", 0.6667, 0.1667, 0.2317], ["N", 0.8333, 0.5, 0.2317], ["N", 0.0, 0.8333, 0.2317], ["N", 1.0, 0.3333, 0.2317], ["H", 0.3333, 1.0, 0.2532], ["H", 0.1667, 0.1667, 0.2532], ["H", 0.3333, 0.5, 0.2532], ["H", 0.5, 0.8333, 0.2532], ["H", 0.6667, 0.6667, 0.2532], ["H", 0.6667, 0.1667, 0.2532], ["H", 0.8333, 0.5, 0.2532], ["H", 0.0, 0.8333, 0.2532], ["H", 1.0, 0.3333, 0.2532], ["N", 0.8502, 0.6962, 0.6302], ["O", 0.5496, 0.1843, 0.6778], ["Ga", 0.8333, 0.9878, 0.8158], ["N", 0.2302, 0.8191, 0.8001], ["O", 0.1526, 0.3246, 0.9592], ["O", 0.5063, 0.0214, 0.8317], ["Dy", 0.7018, 0.6327, 0.7114], ["O", 0.5747, 0.5813, 0.849], ["O", 0.4343, 0.6373, 0.9074], ["O", 0.0195, 0.4016, 0.8913], ["Dy", 0.9813, 0.3092, 0.8487], ["N", 0.7671, 0.5446, 0.9096], ["Dy", 0.5568, 0.0887, 0.8759], ["O", 0.7753, 0.8558, 0.8982], ["O", 0.5185, 0.2746, 0.8653], ["Dy", 0.7834, 0.9776, 0.7223], ["Dy", 0.0247, 0.2024, 0.6544], ["O", 0.684, 0.8242, 0.6289], ["Dy", 0.3706, 0.4954, 0.9434], ["Dy", 0.2105, 0.7134, 0.8443], ["Dy", 0.3624, 0.796, 0.9243], ["Ga", 0.5118, 0.1613, 0.6391], ["O", 0.7269, 0.3846, 0.8289], ["O", 0.075, 0.7473, 0.6792], ["Ga", 0.0301, 0.0297, 0.7624], ["N", 0.6529, 0.3401, 0.629], ["O", 0.166, 0.3515, 0.627], ["N", 0.8356, 0.0629, 0.8511], ["Ga", 0.3751, 0.2092, 0.7612], ["Dy", 0.3917, 0.705, 0.725], ["O", 0.7055, 0.5689, 0.7566], ["Ga", 0.8531, 0.8531, 0.6472], ["N", 0.4786, 0.984, 0.63], ["N", 0.0494, 0.5104, 0.8245], ["O", 0.4978, 0.8888, 0.6911], ["N", 0.8205, 0.1624, 0.636], ["Dy", 0.8596, 0.7972, 0.9359], ["O", 0.5435, 0.4975, 0.9624], ["Dy", 0.0893, 0.8971, 0.8181], ["Dy", 0.4991, 0.06, 0.7186], ["N", 0.3681, 0.3182, 0.7923], ["O", 0.9776, 0.3391, 0.69], ["N", 0.9929, 0.9749, 0.9613], ["Dy", 0.8168, 0.3391, 0.6591], ["O", 0.4658, 0.4992, 0.6232], ["Dy", 0.6425, 0.5247, 0.6425], ["O", 0.3815, 0.8719, 0.747], ["N", 0.669, 0.8536, 0.7981], ["N", 0.2068, 0.3387, 0.8443], ["Dy", 0.1404, 0.5937, 0.7786], ["Dy", 0.7114, 0.3523, 0.7433], ["O", 0.3359, 0.1757, 0.9609], ["Dy", 0.0434, 0.5727, 0.706], ["Ga", 0.2197, 0.8761, 0.762], ["Dy", 0.4993, 0.2113, 0.8169], ["Ga", 0.998, 0.6767, 0.6427], ["O", 0.3774, 0.6623, 0.8486], ["Dy", 0.9514, 0.3018, 0.936], ["N", 0.0067, 0.1061, 0.7289], ["Dy", 0.2536, 0.4958, 0.8817], ["O", 0.3639, 0.653, 0.7854], ["N", 0.3545, 0.0348, 0.9007], ["Dy", 0.1458, 0.1357, 0.9366], ["Ga", 0.1788, 0.0144, 0.6432], ["O", 0.3259, 0.6553, 0.9599], ["Dy", 0.0561, 0.9103, 0.7104], ["Dy", 0.4751, 0.8995, 0.793], ["Dy", 0.3016, 0.8051, 0.6583], ["Ga", 0.8859, 0.5048, 0.8104], ["Dy", 0.5832, 0.7617, 0.8722], ["N", 0.0161, 0.0145, 0.6321], ["O", 0.2335, 0.0361, 0.6809], ["O", 0.5311, 0.5108, 0.6816], ["Ga", 0.1657, 0.9087, 0.892], ["O", 0.3422, 0.1647, 0.6288], ["O", 0.709, 0.1413, 0.7297], ["N", 0.0192, 0.063, 0.8014], ["N", 0.4844, 0.2708, 0.7287], ["Ga", 0.1999, 0.2174, 0.8141], ["O", 0.8093, 0.1511, 0.9643], ["Dy", 0.118, 0.3239, 0.7188], ["O", 0.5435, 0.9073, 0.8972], ["O", 0.8067, 0.4899, 0.7041], ["Ga", 0.9159, 0.0228, 0.8823], ["O", 0.2286, 0.3159, 0.6826], ["O", 0.0009, 0.5011, 0.9568], ["O", 0.2639, 0.625, 0.6865], ["O", 0.6026, 0.7449, 0.7348], ["O", 0.5121, 0.1382, 0.7754], ["O", 0.84, 0.6404, 0.9654], ["O", 0.49, 0.973, 0.9585], ["O", 0.6895, 0.1835, 0.9131], ["Ga", 0.9032, 0.6814, 0.7635], ["Ga", 0.6973, 0.4902, 0.946], ["Dy", 0.6846, 0.4862, 0.8658], ["O", 0.1775, 0.5237, 0.7383], ["Dy", 0.9925, 0.5893, 0.9154], ["N", 0.0676, 0.7223, 0.7424], ["O", 0.6649, 0.3286, 0.9632], ["O", 0.3404, 0.6824, 0.6288], ["O", 0.204, 0.6769, 0.8927], ["N", 0.9941, 0.5121, 0.6348], ["Dy", 0.4026, 0.269, 0.688], ["Dy", 0.7086, 0.9929, 0.9319], ["Dy", 0.5013, 0.1542, 0.9388], ["O", 0.2662, 0.1021, 0.8327], ["O", 0.8901, 0.4636, 0.772], ["O", 0.0924, 0.0369, 0.8892], ["O", 0.1651, 0.847, 0.6278], ["N", 0.8287, 0.8572, 0.687], ["N", 0.8811, 0.8413, 0.7514], ["Dy", 0.4092, 0.5299, 0.8156], ["O", 0.6767, 0.8208, 0.9591], ["N", 0.2052, 0.0332, 0.7536], ["Ga", 0.703, 0.7587, 0.7691], ["O", 0.0888, 0.8105, 0.8588], ["Dy", 0.3015, 0.2104, 0.8738], ["Dy", 0.3255, 0.5095, 0.6536], ["Dy", 0.6399, 0.9629, 0.6523], ["O", 0.0655, 0.8036, 0.9222], ["O", 0.2877, 0.3438, 0.9072], ["O", 0.9361, 0.1231, 0.9148], ["O", 0.9091, 0.6858, 0.8035]]}, "structure_after_r2scan": {"lattice_angstrom": [[9.567, 5.524, 0.0], [-9.567, 5.524, 0.0], [0.0, 0.0, 47.592]], "sites_fractional": [["Ga", 0.9984, 0.5019, 0.5941], ["Ga", 0.1688, 0.8385, 0.5873], ["Ga", 0.0021, 0.0066, 0.5909], ["Ga", 0.1658, 0.3397, 0.5884], ["Ga", 0.3343, 0.6716, 0.59], ["Ga", 0.3362, 0.1732, 0.5881], ["Ga", 0.4942, 0.5024, 0.5857], ["Ga", 0.6692, 0.8341, 0.5894], ["Ga", 0.4982, 0.9976, 0.59], ["Ga", 0.6693, 0.3398, 0.5894], ["Ga", 0.8382, 0.6748, 0.5891], ["Ga", 0.8295, 0.1691, 0.5944], ["N", 0.1656, 0.6685, 0.577], ["N", 0.3351, 0.0047, 0.5755], ["N", 0.1682, 0.1719, 0.5764], ["N", 0.3291, 0.5053, 0.5746], ["N", 0.5028, 0.8344, 0.5761], ["N", 0.5002, 0.337, 0.5749], ["N", 0.6683, 0.669, 0.5755], ["N", 0.8349, 0.0054, 0.5775], ["N", 0.6663, 0.1683, 0.577], ["N", 0.8367, 0.5064, 0.5764], ["N", 0.003, 0.8415, 0.5756], ["N", 0.9945, 0.3349, 0.5777], ["Ga", 0.1657, 0.6654, 0.5356], ["Ga", 0.3342, 0.0007, 0.5346], ["Ga", 0.1665, 0.167, 0.5351], ["Ga", 0.332, 0.5008, 0.5342], ["Ga", 0.5004, 0.8334, 0.5351], ["Ga", 0.5005, 0.3332, 0.5343], ["Ga", 0.6678, 0.6677, 0.5346], ["Ga", 0.8339, 0.0019, 0.536], ["Ga", 0.6675, 0.1667, 0.5359], ["Ga", 0.8345, 0.5009, 0.5356], ["Ga", 0.0001, 0.8346, 0.5348], ["Ga", 0.9976, 0.3334, 0.5363], ["N", 0.0, 0.5, 0.5215], ["N", 0.1667, 0.8333, 0.5215], ["N", 0.0, 0.0, 0.5215], ["N", 0.1667, 0.3333, 0.5215], ["N", 0.3333, 0.6667, 0.5215], ["N", 0.3333, 0.1667, 0.5215], ["N", 0.5, 0.5, 0.5215], ["N", 0.6667, 0.8333, 0.5215], ["N", 0.5, 0.0, 0.5215], ["N", 0.6667, 0.3333, 0.5215], ["N", 0.8333, 0.6667, 0.5215], ["N", 0.8333, 0.1667, 0.5215], ["Ga", 0.0, 0.5, 0.4804], ["Ga", 0.1667, 0.8333, 0.4804], ["Ga", 0.0, 0.0, 0.4804], ["Ga", 0.1667, 0.3333, 0.4804], ["Ga", 0.3333, 0.6667, 0.4804], ["Ga", 0.3333, 0.1667, 0.4804], ["Ga", 0.5, 0.5, 0.4804], ["Ga", 0.6667, 0.8333, 0.4804], ["Ga", 0.5, 0.0, 0.4804], ["Ga", 0.6667, 0.3333, 0.4804], ["Ga", 0.8333, 0.6667, 0.4804], ["Ga", 0.8333, 0.1667, 0.4804], ["N", 0.1667, 0.6667, 0.4669], ["N", 0.3333, 1.0, 0.4669], ["N", 0.1667, 0.1667, 0.4669], ["N", 0.3333, 0.5, 0.4669], ["N", 0.5, 0.8333, 0.4669], ["N", 0.5, 0.3333, 0.4669], ["N", 0.6667, 0.6667, 0.4669], ["N", 0.8333, 1.0, 0.4669], ["N", 0.6667, 0.1667, 0.4669], ["N", 0.8333, 0.5, 0.4669], ["N", 0.0, 0.8333, 0.4669], ["N", 1.0, 0.3333, 0.4669], ["Ga", 0.1667, 0.6667, 0.4258], ["Ga", 0.3333, 1.0, 0.4258], ["Ga", 0.1667, 0.1667, 0.4258], ["Ga", 0.3333, 0.5, 0.4258], ["Ga", 0.5, 0.8333, 0.4258], ["Ga", 0.5, 0.3333, 0.4258], ["Ga", 0.6667, 0.6667, 0.4258], ["Ga", 0.8333, 1.0, 0.4258], ["Ga", 0.6667, 0.1667, 0.4258], ["Ga", 0.8333, 0.5, 0.4258], ["Ga", 0.0, 0.8333, 0.4258], ["Ga", 1.0, 0.3333, 0.4258], ["N", 0.0, 0.5, 0.4124], ["N", 0.1667, 0.8333, 0.4124], ["N", 0.0, 0.0, 0.4124], ["N", 0.1667, 0.3333, 0.4124], ["N", 0.3333, 0.6667, 0.4124], ["N", 0.3333, 0.1667, 0.4124], ["N", 0.5, 0.5, 0.4124], ["N", 0.6667, 0.8333, 0.4124], ["N", 0.5, 0.0, 0.4124], ["N", 0.6667, 0.3333, 0.4124], ["N", 0.8333, 0.6667, 0.4124], ["N", 0.8333, 0.1667, 0.4124], ["Ga", 0.0, 0.5, 0.3713], ["Ga", 0.1667, 0.8333, 0.3713], ["Ga", 0.0, 0.0, 0.3713], ["Ga", 0.1667, 0.3333, 0.3713], ["Ga", 0.3333, 0.6667, 0.3713], ["Ga", 0.3333, 0.1667, 0.3713], ["Ga", 0.5, 0.5, 0.3713], ["Ga", 0.6667, 0.8333, 0.3713], ["Ga", 0.5, 0.0, 0.3713], ["Ga", 0.6667, 0.3333, 0.3713], ["Ga", 0.8333, 0.6667, 0.3713], ["Ga", 0.8333, 0.1667, 0.3713], ["N", 0.1667, 0.6667, 0.3578], ["N", 0.3333, 1.0, 0.3578], ["N", 0.1667, 0.1667, 0.3578], ["N", 0.3333, 0.5, 0.3578], ["N", 0.5, 0.8333, 0.3578], ["N", 0.5, 0.3333, 0.3578], ["N", 0.6667, 0.6667, 0.3578], ["N", 0.8333, 1.0, 0.3578], ["N", 0.6667, 0.1667, 0.3578], ["N", 0.8333, 0.5, 0.3578], ["N", 0.0, 0.8333, 0.3578], ["N", 1.0, 0.3333, 0.3578], ["H", 0.3333, 1.0, 0.3364], ["H", 0.1667, 0.1667, 0.3364], ["H", 0.3333, 0.5, 0.3364], ["H", 0.5, 0.8333, 0.3364], ["H", 0.6667, 0.6667, 0.3364], ["H", 0.6667, 0.1667, 0.3364], ["H", 0.8333, 0.5, 0.3364], ["H", 0.0, 0.8333, 0.3364], ["H", 1.0, 0.3333, 0.3364], ["Ga", 0.9967, 0.4956, 0.9958], ["Ga", 0.1655, 0.8316, 0.0065], ["Ga", 0.9949, 0.9973, 0.9984], ["Ga", 0.1652, 0.3312, 0.9996], ["Ga", 0.3344, 0.6659, 0.9982], ["Ga", 0.328, 0.1662, 0.999], ["Ga", 0.5112, 0.4962, 0.0012], ["Ga", 0.6686, 0.8274, 0.9981], ["Ga", 0.5014, 0.9925, 0.9983], ["Ga", 0.6674, 0.3268, 0.0014], ["Ga", 0.8351, 0.6614, 0.0029], ["Ga", 0.8319, 0.161, 0.001], ["N", 0.1645, 0.6618, 0.012], ["N", 0.3354, 0.9991, 0.0122], ["N", 0.164, 0.1645, 0.0136], ["N", 0.3394, 0.4996, 0.0118], ["N", 0.5006, 0.8288, 0.0125], ["N", 0.4991, 0.3258, 0.0141], ["N", 0.6698, 0.6651, 0.0145], ["N", 0.8292, 0.9943, 0.0142], ["N", 0.6622, 0.1587, 0.0138], ["N", 0.8351, 0.493, 0.0141], ["N", 0.0002, 0.8319, 0.0145], ["N", 0.9998, 0.3339, 0.0126], ["Ga", 0.1658, 0.6635, 0.0544], ["Ga", 0.3359, 0.0022, 0.0545], ["Ga", 0.166, 0.1664, 0.0541], ["Ga", 0.3343, 0.4998, 0.0536], ["Ga", 0.5009, 0.8331, 0.0537], ["Ga", 0.4997, 0.3323, 0.0547], ["Ga", 0.6667, 0.6674, 0.0549], ["Ga", 0.8326, 0.9989, 0.0543], ["Ga", 0.666, 0.1653, 0.0545], ["Ga", 0.8342, 0.4985, 0.0546], ["Ga", 0.9988, 0.8341, 0.0554], ["Ga", 0.9999, 0.3337, 0.0538], ["N", 0.0, 0.5, 0.068], ["N", 0.1667, 0.8333, 0.068], ["N", 0.0, 0.0, 0.068], ["N", 0.1667, 0.3333, 0.068], ["N", 0.3333, 0.6667, 0.068], ["N", 0.3333, 0.1667, 0.068], ["N", 0.5, 0.5, 0.068], ["N", 0.6667, 0.8333, 0.068], ["N", 0.5, 0.0, 0.068], ["N", 0.6667, 0.3333, 0.068], ["N", 0.8333, 0.6667, 0.068], ["N", 0.8333, 0.1667, 0.068], ["Ga", 0.0, 0.5, 0.1091], ["Ga", 0.1667, 0.8333, 0.1091], ["Ga", 0.0, 0.0, 0.1091], ["Ga", 0.1667, 0.3333, 0.1091], ["Ga", 0.3333, 0.6667, 0.1091], ["Ga", 0.3333, 0.1667, 0.1091], ["Ga", 0.5, 0.5, 0.1091], ["Ga", 0.6667, 0.8333, 0.1091], ["Ga", 0.5, 0.0, 0.1091], ["Ga", 0.6667, 0.3333, 0.1091], ["Ga", 0.8333, 0.6667, 0.1091], ["Ga", 0.8333, 0.1667, 0.1091], ["N", 0.1667, 0.6667, 0.1226], ["N", 0.3333, 1.0, 0.1226], ["N", 0.1667, 0.1667, 0.1226], ["N", 0.3333, 0.5, 0.1226], ["N", 0.5, 0.8333, 0.1226], ["N", 0.5, 0.3333, 0.1226], ["N", 0.6667, 0.6667, 0.1226], ["N", 0.8333, 1.0, 0.1226], ["N", 0.6667, 0.1667, 0.1226], ["N", 0.8333, 0.5, 0.1226], ["N", 0.0, 0.8333, 0.1226], ["N", 1.0, 0.3333, 0.1226], ["Ga", 0.1667, 0.6667, 0.1637], ["Ga", 0.3333, 1.0, 0.1637], ["Ga", 0.1667, 0.1667, 0.1637], ["Ga", 0.3333, 0.5, 0.1637], ["Ga", 0.5, 0.8333, 0.1637], ["Ga", 0.5, 0.3333, 0.1637], ["Ga", 0.6667, 0.6667, 0.1637], ["Ga", 0.8333, 1.0, 0.1637], ["Ga", 0.6667, 0.1667, 0.1637], ["Ga", 0.8333, 0.5, 0.1637], ["Ga", 0.0, 0.8333, 0.1637], ["Ga", 1.0, 0.3333, 0.1637], ["N", 0.0, 0.5, 0.1772], ["N", 0.1667, 0.8333, 0.1772], ["N", 0.0, 0.0, 0.1772], ["N", 0.1667, 0.3333, 0.1772], ["N", 0.3333, 0.6667, 0.1772], ["N", 0.3333, 0.1667, 0.1772], ["N", 0.5, 0.5, 0.1772], ["N", 0.6667, 0.8333, 0.1772], ["N", 0.5, 0.0, 0.1772], ["N", 0.6667, 0.3333, 0.1772], ["N", 0.8333, 0.6667, 0.1772], ["N", 0.8333, 0.1667, 0.1772], ["Ga", 0.0, 0.5, 0.2183], ["Ga", 0.1667, 0.8333, 0.2183], ["Ga", 0.0, 0.0, 0.2183], ["Ga", 0.1667, 0.3333, 0.2183], ["Ga", 0.3333, 0.6667, 0.2183], ["Ga", 0.3333, 0.1667, 0.2183], ["Ga", 0.5, 0.5, 0.2183], ["Ga", 0.6667, 0.8333, 0.2183], ["Ga", 0.5, 0.0, 0.2183], ["Ga", 0.6667, 0.3333, 0.2183], ["Ga", 0.8333, 0.6667, 0.2183], ["Ga", 0.8333, 0.1667, 0.2183], ["N", 0.1667, 0.6667, 0.2317], ["N", 0.3333, 1.0, 0.2317], ["N", 0.1667, 0.1667, 0.2317], ["N", 0.3333, 0.5, 0.2317], ["N", 0.5, 0.8333, 0.2317], ["N", 0.5, 0.3333, 0.2317], ["N", 0.6667, 0.6667, 0.2317], ["N", 0.8333, 1.0, 0.2317], ["N", 0.6667, 0.1667, 0.2317], ["N", 0.8333, 0.5, 0.2317], ["N", 0.0, 0.8333, 0.2317], ["N", 1.0, 0.3333, 0.2317], ["H", 0.3333, 1.0, 0.2532], ["H", 0.1667, 0.1667, 0.2532], ["H", 0.3333, 0.5, 0.2532], ["H", 0.5, 0.8333, 0.2532], ["H", 0.6667, 0.6667, 0.2532], ["H", 0.6667, 0.1667, 0.2532], ["H", 0.8333, 0.5, 0.2532], ["H", 0.0, 0.8333, 0.2532], ["H", 1.0, 0.3333, 0.2532], ["N", 0.8486, 0.6977, 0.6297], ["O", 0.5481, 0.185, 0.6776], ["Ga", 0.8352, 0.9875, 0.8158], ["N", 0.2336, 0.8225, 0.8004], ["O", 0.1762, 0.3422, 0.961], ["O", 0.5109, 0.0298, 0.8297], ["Dy", 0.6904, 0.6201, 0.7124], ["O", 0.5699, 0.5785, 0.8508], ["O", 0.4362, 0.6462, 0.9066], ["O", 0.0135, 0.4093, 0.8892], ["Dy", 0.9827, 0.3103, 0.8482], ["N", 0.7742, 0.528, 0.9096], ["Dy", 0.5471, 0.0855, 0.8749], ["O", 0.7776, 0.8599, 0.8991], ["O", 0.5162, 0.2758, 0.8647], ["Dy", 0.7847, 0.9715, 0.7224], ["Dy", 0.0282, 0.2062, 0.6544], ["O", 0.6847, 0.8334, 0.629], ["Dy", 0.379, 0.5074, 0.9433], ["Dy", 0.2041, 0.7139, 0.8444], ["Dy", 0.3673, 0.8028, 0.9235], ["Ga", 0.5111, 0.1616, 0.6389], ["O", 0.7231, 0.3896, 0.8278], ["O", 0.0753, 0.7463, 0.6789], ["Ga", 0.0352, 0.034, 0.7615], ["N", 0.6524, 0.3404, 0.6289], ["O", 0.1715, 0.3537, 0.627], ["N", 0.8361, 0.0641, 0.8507], ["Ga", 0.3787, 0.2236, 0.7603], ["Dy", 0.3923, 0.7085, 0.7255], ["O", 0.7072, 0.5719, 0.7582], ["Ga", 0.851, 0.8538, 0.6474], ["N", 0.4808, 0.9848, 0.6299], ["N", 0.0481, 0.5111, 0.824], ["O", 0.4909, 0.8908, 0.6916], ["N", 0.8219, 0.166, 0.636], ["Dy", 0.8641, 0.801, 0.9362], ["O", 0.5436, 0.4897, 0.9621], ["Dy", 0.093, 0.9037, 0.8176], ["Dy", 0.5008, 0.0648, 0.7186], ["N", 0.3681, 0.3255, 0.7922], ["O", 0.9788, 0.3416, 0.6901], ["N", 0.977, 0.9844, 0.9603], ["Dy", 0.8179, 0.3403, 0.6591], ["O", 0.4765, 0.506, 0.6238], ["Dy", 0.6471, 0.5244, 0.6446], ["O", 0.3919, 0.8802, 0.7484], ["N", 0.6699, 0.8473, 0.7992], ["N", 0.208, 0.3445, 0.8445], ["Dy", 0.1406, 0.5974, 0.7787], ["Dy", 0.706, 0.3495, 0.7454], ["O", 0.3202, 0.167, 0.9603], ["Dy", 0.0418, 0.5724, 0.7063], ["Ga", 0.2265, 0.8827, 0.7623], ["Dy", 0.4998, 0.2169, 0.8162], ["Ga", 0.9972, 0.6783, 0.6426], ["O", 0.378, 0.6709, 0.8481], ["Dy", 0.8787, 0.3006, 0.93], ["N", 0.0093, 0.1037, 0.7269], ["Dy", 0.2518, 0.502, 0.882], ["O", 0.3635, 0.6532, 0.7856], ["N", 0.3523, 0.0304, 0.8998], ["Dy", 0.1318, 0.158, 0.9369], ["Ga", 0.1768, 0.0135, 0.6432], ["O", 0.328, 0.6638, 0.9596], ["Dy", 0.0524, 0.9059, 0.71], ["Dy", 0.4755, 0.8885, 0.7941], ["Dy", 0.3015, 0.8047, 0.6584], ["Ga", 0.8858, 0.508, 0.8102], ["Dy", 0.585, 0.7662, 0.872], ["N", 0.0151, 0.0157, 0.6321], ["O", 0.2295, 0.0363, 0.6809], ["O", 0.5219, 0.5107, 0.6816], ["Ga", 0.1623, 0.9185, 0.892], ["O", 0.3408, 0.1629, 0.6286], ["O", 0.7099, 0.1389, 0.7282], ["N", 0.0202, 0.0698, 0.8004], ["N", 0.486, 0.2909, 0.7276], ["Ga", 0.1996, 0.2226, 0.8138], ["O", 0.8104, 0.1533, 0.9634], ["Dy", 0.1186, 0.3256, 0.7185], ["O", 0.5505, 0.914, 0.8972], ["O", 0.8049, 0.4932, 0.7044], ["Ga", 0.9131, 0.0304, 0.8829], ["O", 0.226, 0.3172, 0.6822], ["O", 0.9934, 0.4959, 0.9565], ["O", 0.2642, 0.6262, 0.6866], ["O", 0.6017, 0.7432, 0.7356], ["O", 0.5323, 0.1735, 0.7731], ["O", 0.8398, 0.6415, 0.9651], ["O", 0.4903, 0.9775, 0.9583], ["O", 0.6734, 0.1841, 0.9121], ["Ga", 0.9082, 0.6849, 0.7633], ["Ga", 0.701, 0.4882, 0.9459], ["Dy", 0.6846, 0.4839, 0.8658], ["O", 0.1777, 0.5263, 0.7383], ["Dy", 0.0045, 0.6002, 0.9164], ["N", 0.0745, 0.7283, 0.7424], ["O", 0.669, 0.3226, 0.9622], ["O", 0.3408, 0.6828, 0.6289], ["O", 0.2067, 0.6833, 0.8924], ["N", 0.9901, 0.5121, 0.6343], ["Dy", 0.3981, 0.2684, 0.6872], ["Dy", 0.7095, 0.9847, 0.9334], ["Dy", 0.4864, 0.1513, 0.9388], ["O", 0.2664, 0.1087, 0.8326], ["O", 0.8928, 0.4708, 0.7715], ["O", 0.0924, 0.0494, 0.8903], ["O", 0.165, 0.8472, 0.6277], ["N", 0.8246, 0.8465, 0.6873], ["N", 0.8835, 0.8444, 0.7517], ["Dy", 0.4098, 0.5324, 0.8165], ["O", 0.6653, 0.808, 0.9595], ["N", 0.2131, 0.0402, 0.7537], ["Ga", 0.7051, 0.7545, 0.7698], ["O", 0.0888, 0.8201, 0.8586], ["Dy", 0.3008, 0.2193, 0.8736], ["Dy", 0.3312, 0.5125, 0.6541], ["Dy", 0.6407, 0.9686, 0.6532], ["O", 0.0644, 0.8115, 0.9221], ["O", 0.2917, 0.3542, 0.9071], ["O", 0.9254, 0.1401, 0.9136], ["O", 0.9153, 0.6908, 0.8034]]}, "definitions": "The barrier for holes is the channel's valence edge less the insulator's, and that for electrons is the insulator's conduction edge less the channel's. By our own rule, the glass's valence edge passes over one filled level for every 20 anions, which in oxides usually puts it 0.2 to 0.7 eV under the highest, and with nitrogen can put it further. Its conduction edge passes over up to as many empty levels that are spread over fewer than ten atoms.", "run_times": ["r²SCAN and HSE06 on the channel's crystal in our DFT code (4 atoms): 11 s on 16 vCPUs (Intel Xeon).", "melt, quench and vibrations of the glass with PET-MAD, 6 runs (106 atoms): 939 to 1,050 s each on 4 vCPUs (Intel Xeon).", "r²SCAN relaxation of the glass in our DFT code, 6 runs (106 atoms): 121 to 593 s each on 16 vCPUs (AMD EPYC, Intel Xeon).", "levels of the glass in our DFT code, once with HSE06 and twice with dielectric-dependent PBE0, 6 runs (106 atoms): 275 to 539 s each on 16 vCPUs (AMD EPYC).", "melt and quench of the insulator on the channel with PET-MAD, 10 runs (291 atoms): 633 to 2,112 s each on 16 vCPUs (AMD EPYC, Intel Xeon).", "r²SCAN relaxation of the stack in our DFT code, 10 runs (381 atoms): 438 to 1,362 s each on 16 vCPUs (AMD EPYC, Intel Xeon)."]}